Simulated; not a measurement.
{"formula": "CaLaRh2", "space_group": "Fm-3m", "property": "plasma frequency and Fermi velocity", "method": {"name": "r²SCAN", "program": "The DFT code and BoltzTraP2 26.3.1", "known_error": "In our tests on 28 metals, its plasma frequencies missed the measured ones by 13% in the median and were mostly too high, most of all in the magnets Fe and FeSn, at 1.7 and 2.6 times the measured."}, "notes": ["BoltzTraP2 interpolated the bands from 220 irreducible k-points. The sums over the Fermi surface are at 300 K, without spin–orbit coupling. The plasma frequency is Drude's, unscreened. All electrons are taken to have one mean free path λ, which isn't calculated. Correlations that make electrons heavier are left out."], "structure": {"cell": {"a": 6.974}, "sites": [["Ca", "4a", 0, 0, 0], ["La", "4b", 0.5, 0.5, 0.5], ["Rh", "8c", 0.25, 0.25, 0.25]], "relaxed_in": "r²SCAN", "starting_structure": "a calculated one from the Alexandria database"}, "values": {"plasma_frequency_eV": 4.94, "rms_fermi_velocity_1e5_m_per_s": 6.6, "resistivity_times_mean_free_path_1e-16_ohm_m2": 13.5}, "ground_state": {"method": "r²SCAN", "program": "dft", "energy_above_hull_meV_per_atom": 87, "magnetic_order": "none"}, "notes_on_the_results": {"notes": ["On their own k-mesh, these sums have 0.45 states per eV and atom at the Fermi level."]}, "run_times": {"this_property": ["r²SCAN single point with band energies, 5 runs (4 atoms, 8×8×8 k-mesh): from 11 s (bands at 45 k-points) to 21 s (bands at 320 k-points) on 4 vCPUs (Intel Xeon), summing to 73 s.", "BoltzTraP2, band interpolation and Boltzmann transport, 3 runs (4 atoms, 5 bands): from 11 s (84 irreducible k-points) to 14 s (45 irreducible k-points) on 4 vCPUs (AMD EPYC), summing to 37 s.", "Together these used 7.3 vCPU-minutes."]}}